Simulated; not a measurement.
{"material": "A free film of rock salt (Fm-3m) ZnO with (100) faces, 5 layers of cations thick, at its crystal's own lattice, bare", "series": ["A free film of rock salt (Fm-3m) ZnO with (100) faces, at its crystal's own lattice, bare. What changes is the thickness.", "A free film of a compound in the phase rock salt (Fm-3m) with (100) faces, 5 layers of cations thick, at its crystal's own lattice, bare. What changes is the compound."], "method": "Plane-wave PAW DFT in VASP 6.6.1, with static nuclei and a 600 eV cutoff, on a neutral periodic film of Zn5O5 with 14 Å of vacuum and a dipole correction. It was cut from the crystal's r²SCAN+rVV10 structure (indexed on a cell of 4.259, 4.259 and 4.259 Å at 90.0°, 90.0° and 90.0°), with a face of 3.012 × 3.012 Å at 90.0°. Energies are on a 3×6 k-mesh that is shifted off Γ. Levels are on a 6×6 one with Γ, which can miss a band's edge, and so are HSE06's energies, as differences from r²SCAN+rVV10's. One-shot HSE06 is HSE06's energy and levels on r²SCAN+rVV10's orbitals, without self-consistency. There is no vibrational energy, substrate or electrode. The learned potential PET-MAD, with an electrostatic term of ours, relaxed 114 arrangements of a face on 1 cut between the layers of cations, with the inside held, and then 10 whole films. With its steps, r²SCAN+rVV10 relaxed 1 structure. No larger cell was searched, and no other phase unless the film fell into it. Every atom was free, with no symmetry. The other functionals' values are single points on that structure and on its crystal's. By our own marks, a film keeps its phase if at most a twentieth of its middle layers' bonds break, as few are new, and as vectors they lie within 0.35 Å of the crystal's on average. A bond that moves by over 1.2 Å counts as broken.", "known_errors": ["r²SCAN+rVV10's bare surface energies, as means over Wulff shapes, against 17 measured on oxides, nearly all by calorimetry on powders: 28% off on average (our mark is 25%), and 7 are too large in size; the changes between them are 79% off (mark 50%), and 37 of 49 go the right way. This missed our marks. The measurements disagree too: monoclinic ZrO2 has 3.45 J/m² by its heat of solution (Radha et al., 2009), and 1.93 by that of adsorbing water (Drazin and Castro, 2015).", "r²SCAN+rVV10's shifts of the outer atoms, against 18 from diffraction on TiO2, Al2O3, MgO and ZnO: 64% off on average (our mark is 40%), and 12 are too large in size; 16 of 18 have the right sign. This missed our marks.", "The crystals' ionisation energies in HSE06, one-shot or self-consistent, against 9 from photoemission on oxides and GaN: 7% off on average (our mark is 10%), and 3 are too large in size; the changes between them are 71% off (mark 50%), and 24 of 27 go the right way. This missed our marks.", "A search with twice the effort, from another seed, found a lower form, by over 0.02 J/m², in 0 of 40 bare films that keep their phase. The largest gain was 0.00 J/m², or 0% of their mean surface energy.", "The records give the forms so found, but a film with no such start may have missed as much.", "In PBEsol, Quantum ESPRESSO's energies for each area differ from VASP's by 1.1% on average, in 82 of our bare films.", "On average over the 27 of our bare ZnO films that had both, one-shot HSE06 differs from self-consistent HSE06 by 0.4% in the energy for each area, +0.32 eV (+5.0%) in the ionisation energy and +0.09 eV (+3.4%) in the gap."], "thickness_at_the_crystal's_density_nm": 1.06, "r²SCAN+rVV10_phase": "Of the 18 bonds that its middle has as cut, it has broken 0, and it has made 0 new. As vectors they lie 0.01 Å from the crystal's. The coordination there is 6.0. So it keeps its phase.", "energies": {"about": "The film's energy over that of its crystal, for the area of its two faces, so it's their mean.", "surface_energy_J_per_m2": {"r²SCAN+rVV10": 1.083, "r²SCAN": 0.827, "PBEsol": 0.74, "LDA": 0.967, "one-shot HSE06": 0.66, "HSE06": 0.654, "spread_as_percent_of_the_main_value": 40}, "the_compound's_usual_phase": "wurtzite (P6₃mc)", "the_film's_energy_over_that_phase's_crystal_meV_per_cation": {"r²SCAN+rVV10": 393.3, "r²SCAN": 390.6, "PBEsol": 394.0, "LDA": 435.7, "one-shot HSE06": 406.2, "HSE06": 413.5}, "its_own_crystal's_part_of_that_meV_per_cation": {"r²SCAN+rVV10": 148.0, "r²SCAN": 203.3, "PBEsol": 226.5, "LDA": 216.6, "one-shot HSE06": 256.7, "HSE06": 265.5}}, "r²SCAN+rVV10_stress": {"about": "The film's stress beyond its crystal's, as the mean of its two faces. It's positive where a face would shrink, and x is along the cell's first axis.", "surface_stress_N_per_m": {"xx": 4.18, "yy": 4.17, "xy": 0.0}}, "levels_eV": {"the_top's_vacuum_over_the_bottom's": {"r²SCAN+rVV10": -0.01, "r²SCAN": -0.01, "PBEsol": -0.01, "LDA": -0.01, "HSE06": -0.01}, "about_the_edges": "Against the vacuum beside each face. The film's own edges are its last filled and first empty levels, wherever in the film they lie. The crystal's edges are those of the bulk, placed by the mean potential at the middle layers' cations, so they leave out surface states and confinement.", "the_film's_own_edges": {"r²SCAN+rVV10": {"top": {"ionisation_energy": 5.24, "electron_affinity": 3.89}, "bottom": {"ionisation_energy": 5.25, "electron_affinity": 3.89}, "gap": 1.36}, "one-shot HSE06": {"top": {"ionisation_energy": 6.19, "electron_affinity": 3.65}, "bottom": {"ionisation_energy": 6.19, "electron_affinity": 3.66}, "gap": 2.53}, "HSE06": {"top": {"ionisation_energy": 5.84, "electron_affinity": 3.38}, "bottom": {"ionisation_energy": 5.85, "electron_affinity": 3.39}, "gap": 2.46}}, "the_crystal's_edges": {"r²SCAN+rVV10": {"top": {"ionisation_energy": 5.28, "electron_affinity": 3.72}, "bottom": {"ionisation_energy": 5.29, "electron_affinity": 3.73}, "gap": 1.56}, "one-shot HSE06": {"top": {"ionisation_energy": 6.3, "electron_affinity": 3.52}, "bottom": {"ionisation_energy": 6.3, "electron_affinity": 3.52}, "gap": 2.78}, "HSE06": {"top": {"ionisation_energy": 5.93, "electron_affinity": 3.18}, "bottom": {"ionisation_energy": 5.93, "electron_affinity": 3.19}, "gap": 2.75}}}, "r²SCAN+rVV10_structure": {"about": "Coordinations are Hoppe's effective ones, with their weighted bond lengths. An anion's charge is Bader's, with its hydrogens'. A face's anions are those down to 1.2 Å under its outer layer of cations.", "space_group_within_0.05_A": "P4/mmm", "its_cut_leaves_two_like_faces": true, "the_crystal": {"coordination": 6.0, "bond_A": 2.13, "bader_charge_e": 1.32, "anions": ["1 O on 6 cations at 2.13 Å, -1.32 e"]}, "layers_of_cations_from_the_top": {"coordination": [5.0, 6.0, 6.0, 6.0, 5.0], "bond_A": [2.125, 2.132, 2.127, 2.132, 2.125], "bader_charge_e": [1.3, 1.31, 1.32, 1.31, 1.3]}, "spacings_between_them_A": [2.091, 2.135, 2.135, 2.091], "their_changes_from_the_crystal's_percent": [-1.8, 0.3, 0.3, -1.8], "each_face's_anions_and_any_foreign_ones_inside": {"top": ["1 O on 5 cations at 2.13 Å, -1.29 e"], "bottom": ["1 O on 5 cations at 2.13 Å, -1.29 e"]}, "cell_A": [[3.012, 0.0, 0.0], [0.0, 3.012, 0.0], [0.0, 0.0, 22.5]], "fractional_positions": {"O": "0.0030 0.9970 0.6899; 0.5030 0.4970 0.5943; 0.0030 0.9972 0.5000; 0.5031 0.4973 0.4057; 0.0031 0.9974 0.3101", "Zn": "0.5028 0.4971 0.6878; 0.0027 0.9973 0.5949; 0.5026 0.4976 0.5000; 0.0028 0.9977 0.4051; 0.5029 0.4978 0.3122"}}, "run_times": ["a crystal's r²SCAN+rVV10 relaxation in VASP, with steps from PET-MAD, 2 runs (2 to 4 atoms): 198 to 283 s each on 8 vCPUs (AMD EPYC).", "a search of the faces with the learned potential PET-MAD, 2 runs (10 atoms): 42 to 43 s each on 16 vCPUs (Intel Xeon).", "a film's r²SCAN+rVV10 relaxation in VASP, with steps from PET-MAD (10 atoms): 257 s on 8 vCPUs (Intel Xeon).", "a film's single points in VASP, in r²SCAN+rVV10, r²SCAN, PBEsol and the LDA, with Bader's charges by critic2 (10 atoms): 389 s on 8 vCPUs (Intel Xeon).", "a film's one-shot HSE06 single point in VASP, after one in r²SCAN+rVV10 (10 atoms): 499 s on 8 vCPUs (AMD EPYC).", "a film's HSE06 single point in VASP, after one in r²SCAN+rVV10 (10 atoms): 2,382 s on 16 vCPUs (AMD EPYC).", "a crystal's single points in VASP, in r²SCAN+rVV10, r²SCAN, PBEsol and the LDA, with Bader's charges by critic2, 3 runs (2 to 4 atoms): 72 to 258 s each on 8 vCPUs (AMD EPYC).", "a crystal's one-shot HSE06 single point in VASP, after one in r²SCAN+rVV10, 3 runs (2 to 4 atoms): 159 to 370 s each on 8 vCPUs (AMD EPYC).", "a crystal's HSE06 single point in VASP, after one in r²SCAN+rVV10 (2 atoms): 1,794 s on 16 vCPUs (Intel Xeon).", "a crystal's HSE06 single point in VASP, after one in r²SCAN+rVV10, 2 runs (2 to 4 atoms): 2,383 to 2,392 s each on 32 vCPUs (AMD EPYC)."]}